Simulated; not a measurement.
{"step": "MoNI* + H* → MoN* + HI*", "face": "β-Mo₂N(001)", "about": "Part of a network of reactions for the thermal atomic layer deposition of Mo2N on itself. The slab was cut from the crystal at rev-vdW-DF2's lattice (a = 4.244, c = 7.987 Å), and is 10.3 Å thick, with its lowest 67% of atoms held and Mo and N outermost. In rev-vdW-DF2 it had the lowest surface energy of 12 endings with the film's own formula, of 8 low-index faces that aren't polar, each in its smallest cell. In rev-vdW-DF2's tests of this slab with Cl, CO and an adatom, a finer k-mesh than the energies' moved an energy of adsorption by up to 0.03 eV (1.3%), a wider cell (where the site was the same) by 0.01 eV (0.4%), and more held layers by 0.01 eV (0.6%), where the percentages are of those energies' mean size. In rev-vdW-DF2 3.5% of the bulk crystal's phonon modes are imaginary, down to 125i cm⁻¹, so it may distort, though this slab didn't. By that functional's static energies this ending would take up more N wherever the film is stable, so a lone fragment here binds to a face that would probably be partly covered. Vibrations are taken on a rigid slab, so by the reduced mass the stretch of a bond to one of its N, other than H's, can be a quarter or more too low. The film is taken to be this form of the crystal, though it may grow in another, or be amorphous.", "method": "Plane-wave PAW DFT in our DFT code. rev-vdW-DF2 made the structures and vibrations, from starts that learned potentials proposed, and r²SCAN+rVV10, optB88-vdW and RPBE are single points on those structures. optB88-vdW is close kin to rev-vdW-DF2, so their agreement shows little, and RPBE has no dispersion, so it binds large fragments too weakly. A star marks what is adsorbed. Each fragment is alone in its cell on a clean face, where a film that grows is crowded and rough. Energies are electronic, with no zero-point energy unless they say so. The slab is Mo72N36, with its lowest 72 atoms held, in a cell of 1.08 nm² by 25 Å, with a dipole correction. Its k-mesh is 2×2 shifted for structures and 3×3 shifted for energies, which are extrapolated from a Gaussian smearing of 0.2 eV. Each energy had a search for lower electronic states. rev-vdW-DF2's also tested for a magnet, and the other methods have spin only where it found one. Wavenumbers are with the slab held still, so by the reduced mass the stretch of a bond to one of its atoms is too low, by up to about half where that atom is much the lighter. Reactants and products are each at their lowest found, and apart, from runs that aren't among those timed here. Atoms count as bonded within 1.22 times the sum of their covalent radii plus 0.1 Å, and hollows of different stacking aren't told apart.", "search": "The learned potential PET-MAD began 36 scans and 80 guesses with the bonds half made, and refined the lowest. A second search began from a low pose of MoNI* that DFT had relaxed. DFT tried 1 of the lowest paths, and a lower one may exist. Moves between sites and conformers are taken to be faster than the step. One calculator jumped between all these structures, which is the likely cause of any warning on its trajectory's energy.", "known_errors": ["Against 15 barriers of small molecules on Ru, Rh, Ir and NiAl, derived from measurements (three are those of functionals that match molecular beams, one of them RPBE), the mean absolute error was 0.41 eV (46% of the mean size) in rev-vdW-DF2, 0.50 (55%) in r²SCAN+rVV10, 0.35 (39%) in optB88-vdW and 0.16 (18%) in RPBE. On average rev-vdW-DF2 put the 7 from the gas 0.56 eV (77%) too low, the 5 splittings on the surface 0.29 eV (31%) too low and the 3 recombinations 0.28 eV (22%) too high. In rev-vdW-DF2, 29 differences between them of over 0.2 eV (0.87 on average) were 58% off, and 86% had the right sign. So rev-vdW-DF2 missed our pass mark (0.2 eV and 25%, with differences under 50% off and 85% right in sign). RPBE met it. Trends between faces are barely tested. No measured case had a halogen, a precursor or a large ligand, or was on Mo or a silicide.", "In all 26 whole reactions that were checked against tabulated enthalpies (of metal halides, carbonyls and RuO₄), all four methods put the way from the gaseous precursor to the film too far uphill, by a mean 1.6 to 1.9 eV a molecule (47% to 57% of the mean size). Their spread doesn't show this error, and how it's shared among the steps is unknown.", "A random 162 steps were searched again on PET-MAD alone, about three times as hard and from another seed. In rev-vdW-DF2 its top was over 0.1 eV lower (about 14% of a typical barrier) in 24, and that much higher in 11. Only 10 of the lower ones were converged saddles that lead to the products, and those were at most 0.5 eV lower.", "As a test of the program alone, VASP made r²SCAN+rVV10 single points on the same structures for 1099 steps of smaller fragments without spin. Its barriers differed from our DFT code's by a mean 0.004 eV (0.6% of their mean size), and by at most 0.03."], "outcome": "On the lowest proposed path DFT couldn't converge this step's saddle, so the barrier is only an estimate, which may be too high or too low. The top is no stationary point: DFT relaxed it with its reacting coordinates held where PET-MAD's path was highest, and with springs on any other bond within the adsorbate that was about to part. ", "reaction_energy_eV": {"rev-vdW-DF2": 2.46, "r²SCAN+rVV10": 2.71, "optB88-vdW": 2.43, "RPBE": 2.61, "range": "0.28 eV, 11% of their mean size (0.28 eV without RPBE)", "signs": "agree"}, "in_rev-vdW-DF2": {"apart": {"MoNI*": "Mo to 4 Mo; I to 1 Mo; N to 1 Mo", "H*": "H to 4 Mo", "MoN*": "Mo to 4 Mo; N to 2 Mo", "HI*": "I to 2 Mo"}, "at_the_top": {"bonds_to_the_slab_Å": {"Mo1–Mo(s)": [2.44, 2.49, 3.1, 3.17], "I2–Mo(s)": [2.9, 2.99], "N3–Mo(s)": [2.1, 2.11], "H4–Mo(s)": [1.94]}, "own_bonds_Å": {"Mo1–N3": 1.82, "I2–H4": 1.7}, "bader_charge_e": -0.8, "bader_charges_e": {"Mo1": 0.61, "I2": -0.07, "N3": -1.15, "H4": -0.19}, "work_function_eV": {"clean": 4.15, "with_it": 3.96}, "d_band_centre_of_the_bonded_atoms_when_clean_eV": -0.3, "largest_move_of_a_slab_atom_Å": 0.19, "wavenumbers_cm-1": "321i 17i 65 97 111 149 180 301 420 730 839 1485", "structure_Å": "Mo1 0.00 0.00 1.49; I2 -2.16 -4.14 2.28; N3 1.81 0.05 1.33; H4 -0.83 -4.99 1.63; Mo(s) -0.66 -1.49 -0.32; Mo(s) 2.27 1.41 -0.21; Mo(s) -0.67 1.66 -0.24; Mo(s) 2.23 -1.35 -0.18; Mo(s) -3.63 -4.46 -0.30; Mo(s) -0.73 -4.42 -0.22"}}, "run_times": ["a search for a fragment's poses with the learned potential PET-MAD (111 atoms): 685 s on 16 vCPUs (AMD EPYC).", "a search for a step's saddles with the learned potential PET-MAD, 2 runs (112 atoms): 949 to 1,561 s each on 16 vCPUs (AMD EPYC, Intel Xeon).", "rev-vdW-DF2 search for a saddle and its ends in our DFT code, with the learned potential PET-MAD choosing the steps (112 atoms): 2,608 s on 16 vCPUs (Intel Xeon).", "rev-vdW-DF2 relaxation of a slab in our DFT code (108 atoms): 56 s on 16 vCPUs (AMD EPYC).", "rev-vdW-DF2 single point on a slab in our DFT code, with a search for lower electronic states, 3 runs (108 to 112 atoms): 35 to 1,190 s each on 16 vCPUs (AMD EPYC, Intel Xeon).", "r²SCAN+rVV10 single point on a slab in our DFT code, with a search for lower electronic states, 2 runs (108 to 112 atoms): 255 to 332 s each on 16 vCPUs (AMD EPYC, Intel Xeon).", "optB88-vdW single point on a slab in our DFT code, with a search for lower electronic states, 2 runs (108 to 112 atoms): 241 to 247 s each on 16 vCPUs (Intel Xeon).", "RPBE single point on a slab in our DFT code, with a search for lower electronic states, 2 runs (108 to 112 atoms): 180 to 234 s each on 16 vCPUs (Intel Xeon).", "rev-vdW-DF2 force constants of an adsorbate by finite differences in our DFT code (112 atoms): 950 s on 16 vCPUs (Intel Xeon)."]}